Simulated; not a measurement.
{"formula": "Ca3NpO6", "space_group": "R-3", "property": "electric field gradients and quadrupole couplings", "method": {"name": "r²SCAN+U (U = 1 eV on Np)", "program": "dft", "known_error": "In our tests on 74 crystals, none a known magnet or with a U, 83 quadrupole couplings lay typically 10% from the measured ones, but small ones can be far off, and in four salts with nearly degenerate d orbitals Fe's Mössbauer splittings were mostly 1.6 to 3 times too large."}, "notes": ["The gradients are for atoms at rest. Vzz is the tensor's principal value of largest size. A coupling is the size of eQVzz/h, for the isotope's tabulated quadrupole moment Q (Stone, IAEA, INDC(NDS)-0833, 2021). A site's number counts its element's sites in the structure's order.", "Spin–orbit coupling is left out, which can move the gradients at and beside Np. In our tests it moved some heavy elements' by next to nothing, and Bi's in Bi₂Se₃ by over half.", "The gradients are those of the magnetic state, whose order, uneven filling of the orbitals or slight distortion can give a site a gradient or an asymmetry that the structure's symmetry forbids. Where it makes a site's atoms differ, the largest is given. An NQR line leaves out the hyperfine field of that order, which would split it.", "The remaining notes are on the crystal's structure and ground state.", "The ground state's moments on neptunium are the spins alone, without the orbital moments that spin–orbit coupling brings. The real moments on neptunium, and their order, may be quite different, or they may vanish.", "With spin–orbit coupling a gap in r²SCAN+U is usually too narrow, so it needn't be nearer the real one than the gap without.", "r²SCAN+U can choose the wrong magnetic order, or give one to a crystal that really has none."], "caution": "The crystal's structure or ground state is in some doubt; see the notes after the results.", "structure": {"cell": {"a": 9.594, "c": 11.343}, "sites": [["Ca", "18f", 0.0391, 0.2676, 0.21], ["Np", "3a", 0, 0, 0], ["Np", "3b", 0, 0, 0.5], ["O", "18f", 0.0263, 0.181, 0.8875], ["O", "18f", 0.0294, 0.1979, 0.4052]], "relaxed_in": "r²SCAN+U (U = 1 eV on Np)", "starting_structure": "a calculated one from the Alexandria database"}, "values": {"sites": {"Ca": {"Vzz_1e21_V_per_m2": -2.27, "asymmetry": 0.29, "isotope": "43Ca", "quadrupole_coupling_size_MHz": 2.24, "highest_NQR_line_MHz": 0.475}, "Np1": {"Vzz_1e21_V_per_m2": null}, "Np2": {"Vzz_1e21_V_per_m2": null}, "O1": {"Vzz_1e21_V_per_m2": 2.08, "asymmetry": 0.44, "Vzz_axis": "towards a neighbouring Np", "isotope": "17O", "quadrupole_coupling_size_MHz": 1.28, "highest_NQR_line_MHz": 0.372}, "O2": {"Vzz_1e21_V_per_m2": 2.36, "asymmetry": 0.37, "Vzz_axis": "towards a neighbouring Np", "isotope": "17O", "quadrupole_coupling_size_MHz": 1.46, "highest_NQR_line_MHz": 0.428}}}, "ground_state": {"method": "r²SCAN+U", "program": "dft", "energy_above_hull_meV_per_atom": 0, "magnetic_order": "ferrimagnetic", "kind_of_order_is_decided_in_this_method": false}, "notes_on_the_results": {"notes": ["In 10²¹ V/m², Vzz comes out as −41.4 (asymmetry 0.00) at Np1 and +46.6 (asymmetry 0.00) at Np2. That isn't given as a value, since the f shell may be partly filled, and this calculation can't be relied on for which of its orbitals are filled.", "By Löwdin's projections, O1's p orbital along the axis of Vzz holds 1.55 electrons, and the two across it 1.66 each on average; O2's p orbital along the axis of Vzz holds 1.55 electrons, and the two across it 1.66 each on average. These counts move charge from anions to cations, so they compare only between sites with like neighbours, and to about 0.03 electron. In our tests an imbalance of under 0.2 electron followed the gradient poorly.", "The remaining notes are on the crystal's structure and ground state.", "The magnetic order is undecided, since the lowest states are too close to rank with confidence. Its opposed Np moments are equal, as in an antiferromagnet, and it counts as ferrimagnetic only because no symmetry relates their sites.", "The electrons with a U may settle in several states, and this is the lowest that a search found in this cell."]}, "run_times": {"this_property": ["r²SCAN+U single point with electric field gradients (20 atoms, 128 k-points, spin-polarised): 29 s on 16 vCPUs (Intel Xeon).", "r²SCAN+U single point (20 atoms, 128 k-points, spin-polarised): 33 s on 16 vCPUs (Intel Xeon).", "Together these used 17 vCPU-minutes."]}}